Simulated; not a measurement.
{"material": "amorphous SiO₂/largely crystalline HfO₂ with an oxide layer of 50% Dy and 50% Nd", "family": "dipole layers between amorphous silica and largely crystalline hafnia", "design": {"dopant": "Dy", "codopant": "Nd", "share": 50}, "added_cations_1e14_per_cm2": {"Dy": 3.63, "Nd": 3.63}, "method": "Learned potentials made this structure. NEP89 quenched the two films, and PET-MAD relaxed them, and then, with every mass set to 25 u, melted the middle of the stack at 5000 K, held it at 3200 K for 4.5 ps, cooled it to 1400 K in 9 ps and then to 100 K, and relaxed it. r²SCAN in our DFT code at 500 eV (PAW, Γ point, dipole correction) then relaxed it for up to 12 steps, towards 0.12 eV/Å. Atoms tagged 0 stayed where the potentials put them, and those tagged 2 moved as one body. The undoped stacks' and crystalline oxides' values were calculated beforehand in our DFT code, with the same PAW files. A threshold shift is the vacuum step of a blank, which is the same stack with a layer of HfO₂, less this stack's. The learned potential is poor for open 4f shells, so it melted Y in place of Dy, and only the DFT relaxation tells the two apart. There Dy is trivalent, with its 4f electrons held in the core, so their levels are left out of the gap. The learned potential is poor for open 4f shells, so it melted La in place of Nd, and only the DFT relaxation tells the two apart. There Nd is trivalent, with its 4f electrons held in the core, so their levels are left out of the gap.", "check_against_measurements": "This method missed its check: for six elements, differences between mean shifts were 0.32 V off, where 0.25 was allowed and predicting no change gives 0.44. That supports a large change's direction, and not its size. The other quantities are unchecked. Measured with Dy alone, in other stacks: about −0.25 V from a 1 nm cap, of which an unknown share reached the interface (Van Elshocht et al., Journal of Vacuum Science and Technology B 27, 209, 2009). No measured shift was compared for Nd.", "limits": "There is no silicon channel, gate metal or fixed charge, and the layer was put at the interface by hand. The potentials have no explicit long-range electrostatics. PET-MAD's energies favour large dipoles more than r²SCAN's do, so it probably exaggerates differences between layers. The slab's free faces can set its gap. The melt's height is fixed by an assumed volume for each oxide, which the added thickness mostly repeats.", "note": "This is one small glass. Its step scatters from glass to glass by 0.6 to 1.2 V, depending on the layer, so only the mean of many is a prediction. A state's shares are as our DFT code divides it among the atoms, and another division would give other shares.", "caution": "Some of these results are doubtful; see the notes after them.", "zero_of_the_shifts": "The blank only adds HfO₂ to HfO₂, which should shift nothing, yet its vacuum step lies 0.26 ± 0.05 V from that of the stack with no layer, for an unknown cause. So the zero of these shifts is unsure by about that much, and those from the blank were mostly more negative than the measured ones.", "threshold_shift_of_all_cells_V": {"mean": -0.592, "standard_error": 0.069, "cells": 128, "mean_from_the_stack_with_no_layer": -0.327}, "r2SCAN": {"vacuum_step_hafnia_less_silica_eV": 0.066, "slab_gap_eV": 4.059, "highest_filled_state_shares": {"O": 0.95, "Si": 0.0, "Hf": 0.03, "Dy": 0.01, "Nd": 0.01}, "lowest_empty_state_shares": {"O": 0.71, "Si": 0.22, "Hf": 0.04, "Dy": 0.02, "Nd": 0.02}, "threshold_shift_V": -1.017, "largest_force_left_eV_per_angstrom": 0.51, "dopants": {"Dy": {"effective_coordination_number": 4.81, "oxygen_bond_angstrom": 2.239, "share_of_its_oxygens_on_Si": 0.37, "share_of_its_oxygens_on_Hf": 0.47}, "Nd": {"effective_coordination_number": 6.05, "oxygen_bond_angstrom": 2.413, "share_of_its_oxygens_on_Si": 0.14, "share_of_its_oxygens_on_Hf": 0.76}}, "Si_O_Si_bridges": 45, "oxygens_on_one_Si": 6, "O_O_bonds": 0}, "structure_from_the_learned_potentials": {"cell_angstrom": [10.5, 10.5, 29.0], "elements": "O O O O Si O O Si O O O Si O O Si O O Si O O O O O O O O O O Si O Si O Si O O Si O Si O O O O Si O Si O O Si O O Si Si Si O O Si O O O O O Si Si O Si Si O Si Si Si O O O O O O O O O O Hf Hf Hf Hf Hf O Hf O O Hf Hf O O O O O O O O Hf O O O Hf Hf O Hf O O Hf Hf O Hf O O Hf O O O O O O Hf O O Hf Hf Hf O O Hf Hf Hf O Hf O O O O O O O O O Dy Dy O Dy Nd O O Nd O Dy O O Nd O O O Nd O O O", "tags": "01000010101100001000110010110110011101110110101010101000111111100011011021212121222121112212122222112212122111122221211112211211211122221111122111111111111111111111", "positions_angstrom": [[1.927, 1.31, 7.517], [7.744, 9.297, 12.407], [3.949, 4.829, 5.746], [0.362, 1.265, 5.396], [1.901, 1.433, 5.884], [4.692, 8.739, 5.261], [6.068, 6.748, 11.774], [2.369, 4.428, 5.875], [1.327, 1.45, 11.894], [0.579, 6.617, 7.319], [10.172, 6.563, 11.744], [5.359, 5.671, 12.854], [9.398, 4.539, 7.096], [5.057, 4.369, 7.946], [8.849, 8.543, 5.941], [2.846, 0.21, 5.369], [0.464, 9.272, 11.991], [0.757, 1.27, 8.633], [10.086, 7.746, 5.22], [2.122, 8.178, 5.74], [9.385, 0.793, 11.625], [8.557, 4.653, 11.694], [7.41, 8.107, 5.308], [7.438, 3.297, 8.322], [5.419, 2.636, 9.768], [5.612, 6.641, 6.555], [5.246, 7.869, 9.42], [2.108, 7.373, 11.599], [5.364, 5.053, 6.515], [0.451, 3.942, 11.738], [4.057, 2.993, 12.268], [6.166, 9.104, 7.38], [8.04, 3.655, 6.845], [2.957, 3.424, 11.118], [10.393, 5.147, 9.45], [8.918, 8.28, 9.138], [9.86, 1.13, 7.828], [0.394, 0.255, 11.309], [4.55, 1.49, 11.811], [0.909, 2.603, 9.555], [2.357, 2.89, 5.322], [8.45, 9.7, 9.769], [6.304, 6.827, 10.143], [6.804, 4.389, 6.034], [1.47, 2.862, 11.056], [1.598, 4.3, 7.331], [3.259, 8.723, 13.657], [5.981, 8.136, 6.072], [6.947, 0.942, 11.013], [1.528, 5.65, 5.121], [5.455, 1.203, 10.492], [9.491, 1.085, 6.241], [6.102, 3.871, 9.037], [8.904, 10.156, 5.79], [3.611, 9.394, 7.567], [0.962, 7.053, 5.802], [1.484, 6.945, 14.214], [10.443, 8.005, 9.722], [7.852, 7.23, 9.792], [0.807, 0.08, 9.744], [6.302, 5.245, 9.835], [8.07, 10.318, 11.24], [2.694, 7.281, 13.183], [8.875, 8.168, 7.515], [4.966, 9.235, 8.458], [0.256, 5.11, 7.834], [3.852, 6.157, 13.17], [9.945, 5.063, 11.024], [3.306, 9.262, 5.968], [0.603, 7.816, 11.203], [5.0, 0.004, 9.486], [8.444, 2.309, 6.021], [2.547, 6.555, 23.817], [2.753, 0.049, 20.241], [2.543, 1.306, 23.82], [9.343, 2.393, 19.655], [6.045, 8.995, 23.876], [1.838, 4.345, 15.947], [4.292, 1.345, 21.866], [0.597, 2.346, 17.582], [9.546, 5.184, 22.346], [4.295, 2.599, 23.45], [0.796, 7.847, 23.448], [2.28, 2.434, 15.256], [7.794, 7.848, 23.447], [2.471, 0.434, 15.141], [0.75, 6.342, 19.734], [5.998, 0.121, 20.318], [7.794, 1.348, 21.865], [0.795, 2.597, 23.448], [0.699, 1.479, 19.54], [2.546, 8.996, 23.879], [7.867, 1.428, 17.662], [0.797, 4.069, 22.06], [0.791, 1.347, 21.864], [2.546, 3.747, 23.877], [9.544, 6.552, 23.818], [7.792, 6.598, 21.863], [3.985, 5.331, 18.008], [4.155, 9.626, 15.269], [6.043, 6.554, 23.818], [9.545, 3.743, 23.871], [9.828, 7.829, 19.712], [2.548, 10.434, 22.351], [7.788, 0.788, 19.617], [6.045, 1.306, 23.82], [6.045, 5.184, 22.347], [9.581, 10.269, 16.348], [9.386, 5.448, 20.255], [7.849, 7.353, 19.785], [9.922, 9.188, 18.235], [7.795, 9.321, 22.06], [6.045, 10.434, 22.35], [9.546, 8.992, 23.871], [6.046, 3.746, 23.874], [9.509, 1.72, 16.419], [4.293, 6.596, 21.861], [6.646, 4.121, 16.919], [4.8, 8.027, 18.786], [0.254, 2.271, 14.797], [4.366, 0.386, 18.075], [4.295, 4.069, 22.06], [4.295, 7.846, 23.448], [5.776, 8.39, 15.413], [0.747, 5.243, 18.078], [7.796, 2.599, 23.448], [3.137, 9.285, 18.555], [4.334, 1.435, 19.768], [4.295, 9.319, 22.061], [2.472, 5.221, 20.227], [2.424, 4.026, 17.935], [4.16, 6.426, 19.708], [9.547, 10.434, 22.348], [0.799, 9.32, 22.061], [2.546, 5.184, 22.347], [7.795, 4.07, 22.059], [9.129, 8.038, 14.567], [2.548, 2.562, 19.432], [3.592, 2.728, 16.79], [7.885, 9.251, 18.824], [1.082, 10.284, 18.353], [9.545, 1.302, 23.82], [0.794, 6.595, 21.863], [9.323, 5.007, 14.494], [9.215, 3.143, 13.47], [5.757, 2.124, 16.844], [0.204, 7.848, 16.99], [0.32, 5.872, 15.875], [0.871, 9.156, 15.115], [5.226, 4.133, 12.294], [7.715, 6.454, 18.101], [5.866, 6.225, 16.596], [2.968, 8.76, 16.616], [8.314, 6.584, 13.297], [6.1, 5.722, 20.181], [9.666, 0.009, 20.142], [7.528, 9.83, 14.806], [6.006, 2.476, 19.235], [6.36, 5.76, 14.104], [3.323, 2.923, 13.674], [7.787, 4.108, 19.008], [5.514, 0.589, 15.255], [8.168, 1.871, 14.885], [2.305, 7.662, 19.48]]}, "structure_after_r2SCAN": {"cell_angstrom": [10.5, 10.5, 29.0], "elements": "O O O O Si O O Si O O O Si O O Si O O Si O O O O O O O O O O Si O Si O Si O O Si O Si O O O O Si O Si O O Si O O Si Si Si O O Si O O O O O Si Si O Si Si O Si Si Si O O O O O O O O O O Hf Hf Hf Hf Hf O Hf O O Hf Hf O O O O O O O O Hf O O O Hf Hf O Hf O O Hf Hf O Hf O O Hf O O O O O O Hf O O Hf Hf Hf O O Hf Hf Hf O Hf O O O O O O O O O Dy Dy O Dy Nd O O Nd O Dy O O Nd O O O Nd O O O", "tags": "01000010101100001000110010110110011101110110101010101000111111100011011021212121222121112212122222112212122111122221211112211211211122221111122111111111111111111111", "positions_angstrom": [[1.927, 1.31, 7.517], [7.833, 9.175, 12.35], [3.949, 4.829, 5.746], [0.362, 1.265, 5.396], [1.901, 1.433, 5.884], [4.692, 8.739, 5.261], [5.954, 6.764, 11.662], [2.369, 4.428, 5.875], [1.299, 1.478, 11.864], [0.579, 6.617, 7.319], [10.094, 6.592, 11.673], [5.264, 5.639, 12.685], [9.398, 4.539, 7.096], [5.057, 4.369, 7.946], [8.849, 8.543, 5.941], [2.846, 0.21, 5.369], [0.477, 9.267, 11.968], [0.757, 1.27, 8.633], [10.086, 7.746, 5.22], [2.122, 8.178, 5.74], [9.375, 0.765, 11.567], [8.46, 4.652, 11.447], [7.41, 8.107, 5.308], [7.438, 3.297, 8.322], [5.47, 2.601, 9.754], [5.612, 6.641, 6.555], [5.182, 7.844, 9.351], [2.068, 7.336, 11.352], [5.364, 5.053, 6.515], [0.395, 3.98, 11.686], [4.001, 2.955, 12.256], [6.166, 9.104, 7.38], [8.04, 3.655, 6.845], [2.907, 3.452, 11.122], [10.423, 5.185, 9.419], [8.864, 8.322, 9.123], [9.86, 1.13, 7.828], [0.4, 0.255, 11.294], [4.443, 1.462, 11.728], [0.877, 2.616, 9.53], [2.357, 2.89, 5.322], [8.368, 9.75, 9.705], [6.261, 6.832, 10.066], [6.804, 4.389, 6.034], [1.421, 2.895, 11.038], [1.598, 4.3, 7.331], [3.32, 8.696, 13.305], [5.981, 8.136, 6.072], [6.897, 0.891, 11.133], [1.528, 5.65, 5.121], [5.448, 1.182, 10.505], [9.491, 1.085, 6.241], [6.104, 3.862, 9.036], [8.904, 10.156, 5.79], [3.611, 9.394, 7.567], [0.962, 7.053, 5.802], [1.4, 7.004, 13.909], [10.383, 8.06, 9.675], [7.801, 7.268, 9.756], [0.835, 0.077, 9.73], [6.306, 5.259, 9.772], [8.059, 10.279, 11.232], [2.659, 7.284, 12.933], [8.875, 8.168, 7.515], [4.966, 9.235, 8.458], [0.256, 5.11, 7.834], [3.739, 6.075, 12.971], [9.896, 5.092, 10.957], [3.306, 9.262, 5.968], [0.553, 7.823, 11.134], [5.036, -0.007, 9.471], [8.444, 2.309, 6.021], [2.26, 6.454, 23.07], [2.442, 0.025, 19.474], [2.256, 1.205, 23.073], [8.888, 2.209, 18.121], [5.758, 8.894, 23.129], [1.773, 4.286, 15.52], [4.005, 1.244, 21.119], [0.743, 2.087, 17.006], [9.259, 5.083, 21.599], [4.008, 2.498, 22.703], [0.509, 7.746, 22.701], [2.009, 2.292, 15.104], [7.507, 7.747, 22.7], [2.28, 0.311, 14.77], [0.347, 6.352, 18.932], [5.637, -0.006, 19.549], [7.507, 1.247, 21.118], [0.508, 2.496, 22.702], [0.768, 1.152, 18.829], [2.259, 8.895, 23.132], [7.231, 0.842, 16.741], [0.51, 3.968, 21.313], [0.504, 1.246, 21.117], [2.258, 3.646, 23.13], [9.257, 6.451, 23.071], [7.505, 6.497, 21.116], [3.779, 5.275, 17.356], [4.058, 9.66, 14.944], [5.756, 6.454, 23.071], [9.258, 3.642, 23.124], [9.291, 7.747, 19.334], [2.26, 10.333, 21.604], [7.37, 0.682, 18.727], [5.758, 1.205, 23.073], [5.758, 5.083, 21.6], [9.478, 10.277, 16.024], [9.248, 5.181, 19.561], [7.269, 7.428, 19.164], [9.607, 9.055, 17.828], [7.508, 9.22, 21.313], [5.758, 10.334, 21.603], [9.259, 8.891, 23.124], [5.759, 3.645, 23.128], [9.224, 1.756, 16.141], [4.006, 6.495, 21.114], [6.538, 4.115, 16.354], [4.733, 7.868, 18.226], [0.004, 2.267, 14.516], [4.134, 0.11, 17.27], [4.008, 3.968, 21.313], [4.008, 7.745, 22.701], [5.656, 8.415, 15.2], [0.394, 4.949, 17.512], [7.508, 2.498, 22.701], [2.963, 9.066, 17.961], [4.126, 1.353, 18.9], [4.008, 9.218, 21.314], [2.148, 5.114, 19.446], [2.207, 3.976, 17.554], [3.857, 6.312, 19.069], [9.26, 10.333, 21.601], [0.512, 9.219, 21.314], [2.258, 5.083, 21.6], [7.508, 3.97, 21.312], [9.086, 7.913, 14.584], [2.351, 2.479, 19.026], [3.454, 2.542, 16.624], [7.534, 9.182, 18.127], [0.934, 9.958, 17.682], [9.258, 1.201, 23.074], [0.507, 6.494, 21.116], [9.16, 5.011, 14.16], [9.0, 3.143, 13.188], [5.628, 2.202, 15.999], [0.073, 7.489, 17.019], [0.208, 5.785, 15.436], [0.784, 9.065, 14.99], [5.208, 4.072, 12.202], [7.478, 6.44, 17.54], [5.621, 6.254, 16.183], [2.758, 8.471, 16.105], [8.194, 6.71, 13.129], [5.815, 5.593, 19.487], [9.405, 0.055, 19.356], [7.39, 9.828, 14.784], [5.854, 2.318, 18.488], [6.257, 5.804, 13.924], [3.372, 2.835, 13.698], [7.501, 4.146, 18.424], [5.378, 0.553, 14.529], [7.891, 1.971, 14.582], [2.158, 7.56, 19.001]]}, "notes_on_the_results": {"known_limit": "Where our DFT code holds a lanthanide's 4f shell in the core, it uses pslibrary's PAW files with an added f projector. That projector was set by agreement with VASP, so a repeat in VASP isn't wholly independent. "}, "run_times": ["melt and quench of 2 cells with the learned potential PET-MAD, 64 runs (164 atoms): 3,372 to 6,911 s each on 4 vCPUs (AMD EPYC).", "r²SCAN relaxation in our DFT code, 128 runs (164 atoms): 130 to 1,704 s each on 16 vCPUs (AMD EPYC, Intel Xeon).", "HSE06 single point in our DFT code, 4 runs (164 atoms): 450 to 790 s each on 16 vCPUs (AMD EPYC)."]}